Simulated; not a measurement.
{"formula": "Ca2ZnSb2", "space_group": "P2_1/c", "property": "refractive index and optical absorption", "method": {"name": "r²SCAN+rVV10 by independent particles, moved to HSE06's gap, without excitons, local fields, phonons or spin–orbit coupling", "program": "dft", "known_error": "In our tests on 54 crystals with direct gaps over 1.2 eV, it missed the refractive index measured below the gap by 3% on average, while Abbe numbers were about a quarter too high, and absorption near the edge was often only half the measured."}, "notes": ["If p, d or f levels of Sb form a band edge, spin–orbit coupling mixes them, which can brighten a weak or forbidden transition, though not one that parity forbids.", "The remaining notes are on the crystal's structure and ground state.", "Without spin–orbit coupling, a narrow gap in r²SCAN+rVV10 of a compound of Sb, Te, Hg or Tl can be too wide as well as too narrow.", "With spin–orbit coupling a gap in r²SCAN+rVV10 is usually too narrow, so it needn't be nearer the real one than the gap without."], "caution": "Some of these results are doubtful; see the notes after them.", "structure": {"cell": {"a": 9.162, "b": 7.909, "c": 7.655, "beta": 90.67}, "sites": [["Ca", "4e", 0.0961, 0.2435, 0.4994], ["Ca", "4e", 0.3543, 0.7134, 0.9909], ["Zn", "4e", 0.3786, 0.0837, 0.8314], ["Sb", "4e", 0.1311, 0.5693, 0.2554], ["Sb", "4e", 0.374, 0.0952, 0.2191]], "relaxed_in": "r²SCAN+rVV10", "starting_structure": "a calculated one from the Alexandria database"}, "values": {"refractive_index_at_long_wavelengths": 3.39, "electronic_permittivity": 11.5, "refractive_index_at_589_nm": 4.47, "refractive_index_at_589_nm_by_polarisation": {"at 39° from c": 4.2, "at 39° from a": 4.52, "along b": 4.68}, "birefringence_at_long_wavelengths": 0.089, "birefringence_at_589_nm": 0.477, "abbe_number": null, "onset_of_direct_absorption_at_1_per_μm_eV": 1.58, "onset_above_band_gap_eV": 0.74, "onset_of_direct_absorption_at_10_per_μm_eV": 1.93, "direct_absorption_at_589_nm_per_μm": 17, "efficiency_of_an_ideal_solar_cell_0.5_μm_thick_by_direct_absorption_percent": 14.5}, "ground_state": {"method": "r²SCAN+rVV10", "program": "dft", "energy_above_hull_meV_per_atom": 11, "magnetic_order": "none"}, "notes_on_the_results": {"notes": ["Every transition is moved up by 0.25 eV, which makes the least direct gap 0.83 eV, as in HSE06. That is also its band gap.", "The transition across r²SCAN+rVV10's least direct gap, at Γ, is forbidden or nearly so: its Kane energy 2|p|²/m is under 0.01 eV. The first transition at that point whose mean Kane energy is 1 eV or more lies 0.84 eV higher.", "Direct absorption that is under 1 per μm, but can still matter in a thick piece, begins at the least direct gap of 0.83 eV.", "The polarisations' onsets lie close together: their spread, from where one reaches 1 per μm to where all do, is 0.07 eV.", "Up to 8 eV, the mean ε₂, smoothed by 0.1 eV, has a peak of 18 at 3.2 eV.", "Light of 589 nm lies above the direct gap, so the index there is the real part of a complex one, which we haven't tested and which can change fast with the wavelength. The mean index rises by 0.0157 from 656 to 486 nm, for an Abbe number of 221.8, which doesn't count, since the crystal absorbs at or near those wavelengths.", "Sunlight (AM1.5G) offers 52.7 mA/cm² above the band gap of 0.83 eV, of which a film 500 nm thick on a mirror, with no reflection at its front, absorbs 29.6. With only the radiative loss of a perfect absorber with that gap, a film's efficiency would be 14.5%.", "Spin–orbit coupling, which is left out, narrows the least direct gap by 0.22 eV, and may move the onsets by as much.", "The onsets share the error of HSE06's gap. In our tests on 27 semiconductors to which it gave under 1 eV, HSE06 missed the measured gap by 0.2 eV on average.", "The remaining notes are on the crystal's structure and ground state.", "The crystal lies 11 meV per atom above another structure of this formula, one built by analogy with a form of Ca₂CdSb₂, in space group Pnma."]}, "run_times": {"this_property": ["HSE06 single point with band energies (20 atoms, 36 k-points, bands at 5 k-points): 59 s on 32 vCPUs (Intel Xeon).", "r²SCAN+rVV10 single point with independent-particle optics (20 atoms, 72 k-points, 36-point k-mesh for the optics, 263 bands, k·p interpolation between the k-points): 66 s on 16 vCPUs (Intel Xeon).", "r²SCAN+rVV10 single point with independent-particle optics (20 atoms, 72 k-points, 1 k-point for the optics, 71 empty bands): 38 s on 16 vCPUs (Intel Xeon).", "Together these used 59 vCPU-minutes."]}}